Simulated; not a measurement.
{"formula": "HfGeTe4", "space_group": "Cmc2_1", "property": "electronic permittivity and Born charges", "method": {"name": "HSE06 perturbation theory, with the ions held, on the structure from r²SCAN+rVV10", "program": "dft", "known_error": "In our tests of HSE06 on 19 crystals without moments, the electronic permittivity was typically 2% from the measured one, and at worst 35% too low."}, "notes": ["The structure's stability wasn't tested in HSE06.", "The values leave out spin–orbit coupling.", "The remaining notes are on the crystal's structure and ground state.", "With spin–orbit coupling a gap in r²SCAN+rVV10 is usually too narrow, so it needn't be nearer the real one than the gap without."], "caution": "Some of these results are doubtful; see the notes after them.", "values": {"electronic_permittivity": null, "refractive_index": null, "principal_refractive_indices": null, "birefringence": null, "reflectance_below_the_gap": null, "electronic_polarisability_Å3_per_formula_unit": null, "electronic_permittivity_tensor": null, "born_charges_e": null}, "structure": {"cell": {"a": 3.996, "b": 16.154, "c": 11.028}, "sites": [["Hf", "4a", 0, 0.1531, 0], ["Ge", "4a", 0, 0.2716, 0.1893], ["Te", "4a", 0, 0.1208, 0.7276], ["Te", "4a", 0, 0.2231, 0.4237], ["Te", "4a", 0, 0.3982, 0.6869], ["Te", "4a", 0, 0.4805, 0.4696]], "relaxed_in": "r²SCAN+rVV10", "starting_structure": "a measured one from the Crystallography Open Database"}, "ground_state": {"method": "r²SCAN+rVV10", "program": "dft", "energy_above_hull_meV_per_atom": 0, "magnetic_order": "none"}, "notes_on_the_results": {"notes": ["The numbers that follow are only as calculated, and are too unsure to count as results. The response to a field didn't converge with the k-points of our usual mesh, and no finer one was run.", "Electronic permittivity ε∞, with the ions held: 12.11 along a, 8.47 along b and 12.78 along c, with a mean of 11.12. Well below the gap and above the vibrations, the mean gives a refractive index of 3.334, and the birefringence is 0.665. Light that passes straight through the layers has indices of 3.480 and 3.575, which differ by 0.094.", "Born charges in e, as means over directions: Hf +2.49 (principal values +0.91, +2.52 and +4.02), Ge +2.33 (principal values +1.41, +2.38 and +3.19), Te1 −1.31 (principal values −2.20, −1.24 and −0.48), Te2 −2.13 (principal values −3.04, −2.42 and −0.92), Te3 −1.11 (principal values −1.94, −1.04 and −0.35), Te4 −0.27 (principal values −1.55, −0.20 and +0.95).", "Where the gap without exact exchange is narrow or closed, as it is here, HSE06's electronic permittivity can be far off.", "The remaining notes are on the crystal's structure and ground state.", "In r²SCAN+rVV10, a gap as narrow as this crystal's is often half the real one, or less."]}, "run_times": {"this_property": ["HSE06 single point (12 atoms, 24 k-points): 36 s on 16 vCPUs (AMD EPYC).", "HSE06 DFPT permittivity and Born charges with their ground state (12 atoms, 24 k-points): 13 min on 32 vCPUs (AMD EPYC).", "Together these used 7.1 vCPU-hours."]}}